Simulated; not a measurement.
{"formula": "Ca4Mn3AlO10", "space_group": "Pm", "property": "refractive index and optical absorption", "method": {"name": "r²SCAN+U by independent particles, moved to HSE06's gap, without excitons, local fields, phonons or spin–orbit coupling", "program": "dft", "known_error": "We have no test on magnets, and in our tests on 54 other crystals with direct gaps over 1.2 eV, it missed the refractive index measured below the gap by 3% on average."}, "notes": ["HSE06 can hold up moments and open a false gap in a compound that is really a metal, as many with one d electron or a mixed valence are.", "The onsets share the error of HSE06's gap. In our tests on 44 magnetic insulators of 3d metals, HSE06 missed the measured gap, mostly an edge of absorption, by 0.7 eV on average, and was usually too wide.", "The remaining notes are on the crystal's structure and ground state.", "In our tests on oxides, the gap in r²SCAN with a U missed measured ones by 0.5 eV on average, and was about as often too wide as too narrow.", "r²SCAN+U can choose the wrong magnetic order, or give one to a crystal that really has none."], "caution": "Some of these results are doubtful; see the notes after them.", "structure": {"cell": {"a": 7.429, "b": 7.506, "c": 7.768, "beta": 92.02}, "sites": [["Ca", "2c", 0, 0.2299, 0], ["Ca", "2c", 0.0445, 0.2369, 0.4438], ["Ca", "2c", 0.5265, 0.2323, 0.5006], ["Ca", "2c", 0.5318, 0.2365, 0.9606], ["Mn", "1a", 0.2897, 0, 0.2351], ["Mn", "1a", 0.284, 0, 0.737], ["Mn", "1a", 0.7662, 0, 0.2352], ["Mn", "1a", 0.7837, 0, 0.7386], ["Mn", "1b", 0.2754, 0.5, 0.1903], ["Mn", "1b", 0.7474, 0.5, 0.241], ["Al", "1b", 0.223, 0.5, 0.7453], ["Al", "1b", 0.8065, 0.5, 0.6832], ["O", "1a", 0.0287, 0, 0.2116], ["O", "1a", 0.0352, 0, 0.7715], ["O", "1a", 0.2668, 0, 0.4836], ["O", "1a", 0.3256, 0, -0.0073], ["O", "1a", 0.5353, 0, 0.7121], ["O", "1a", 0.7457, 0, -0.0083], ["O", "1a", 0.7883, 0, 0.4852], ["O", "1b", 0.0176, 0.5, 0.259], ["O", "1b", 0.028, 0.5, 0.6092], ["O", "1b", 0.1477, 0.5, 0.9548], ["O", "1b", 0.5161, 0.5, 0.1092], ["O", "1b", 0.6671, 0.5, 0.4932], ["O", "2c", 0.3051, 0.2553, 0.2606], ["O", "2c", 0.33, 0.2969, 0.7116], ["O", "2c", 0.7502, 0.2505, 0.2306], ["O", "2c", 0.7729, 0.2979, 0.7889]], "relaxed_in": "r²SCAN+U (U = 1.7 eV on Mn)", "starting_structure": "a calculated one from the Materials Project"}, "values": {"refractive_index_at_long_wavelengths": 2.09, "electronic_permittivity": 4.36, "refractive_index_at_589_nm": 2.27, "refractive_index_at_589_nm_by_polarisation": {"along b": 2.22, "at 14° from a": 2.23, "at 12° from c": 2.35}, "birefringence_at_long_wavelengths": 0.064, "birefringence_at_589_nm": 0.138, "abbe_number": null, "onset_of_direct_absorption_at_1_per_μm_eV": 2.31, "onset_above_band_gap_eV": 0.62, "onset_of_direct_absorption_at_10_per_μm_eV": 2.81, "direct_absorption_at_589_nm_per_μm": 0.29, "efficiency_of_an_ideal_solar_cell_0.5_μm_thick_by_direct_absorption_percent": 12.5}, "ground_state": {"method": "r²SCAN+U", "program": "dft", "energy_above_hull_meV_per_atom": 68, "magnetic_order": "ferrimagnetic"}, "notes_on_the_results": {"notes": ["Every transition is moved up by 1.33 eV, which makes the least direct gap 2.04 eV, as in HSE06. The band gap in HSE06 is 1.69 eV, and without phonons nothing is absorbed between the two.", "The transition across r²SCAN+U's least direct gap, at Γ, is weak: its Kane energy 2|p|²/m is 0.04 eV, as a mean over polarisations. The first transition at that point whose mean Kane energy is 1 eV or more lies 1.66 eV higher.", "Some polarisation reaches 1 per μm at 2.27 eV, and at 2.42 eV all of them do, a spread of 0.16 eV. The first polarisation lies at 8° from c and the last along a, 82° apart.", "Up to 9 eV, the mean ε₂, smoothed by 0.1 eV, has peaks of 2.3 at 3.2 eV and 4.0 at 6.7 eV.", "Light of 589 nm lies above the direct gap, so the index there is the real part of a complex one, which we haven't tested and which can change fast with the wavelength. The mean index rises by 0.1930 from 656 to 486 nm, for an Abbe number of 6.6, which doesn't count, since the crystal absorbs at or near those wavelengths.", "Sunlight (AM1.5G) offers 22.9 mA/cm² above the band gap of 1.69 eV, of which a film 500 nm thick on a mirror, with no reflection at its front, absorbs 9.9 by direct transitions. With only the radiative loss of a perfect absorber with that gap, a film's efficiency would be 12.5%. With so indirect a gap a real film also absorbs with a phonon's help, as silicon does, and could be far more efficient. That is as uncertain as the absorption near the edge.", "The shift exceeds the gap that it corrects, so the strength of the absorption near the edge is uncertain. Where that absorption is strong, the index is uncertain too, even at long wavelengths. In a magnet one shift for all transitions is crude, and those within an ion's own shell, which colour many such crystals, are missing.", "The remaining notes are on the crystal's structure and ground state.", "In rougher runs, whose k-points may differ, another magnetic order lies only 1.9 meV per Mn above the one that is given, and has a gap in r²SCAN+U that is about 0.3 eV wider."]}, "run_times": {"this_property": ["HSE06 single point with band energies (36 atoms, 3×3×3 k-mesh, bands at 7 k-points, spin-polarised): 1.9 min on 32 vCPUs (AMD EPYC).", "r²SCAN+U single point with independent-particle optics (36 atoms, 96 k-points, 48-point k-mesh for the optics, 320 bands, k·p interpolation between the k-points, spin-polarised): 3.9 min on 16 vCPUs (AMD EPYC).", "r²SCAN+U single point with independent-particle optics (36 atoms, 96 k-points, 1 k-point for the optics, 115 empty bands, spin-polarised): 3.1 min on 16 vCPUs (AMD EPYC).", "Together these used 2.9 vCPU-hours."]}}